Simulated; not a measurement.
{"formula": "TiRuC", "space_group": "P-62m", "property": "Mössbauer parameters", "of": {"nucleus": "99Ru"}, "method": {"name": "r²SCAN", "program": "dft", "known_error": "In our tests its isomer shifts missed 11 measured ones by 0.06 mm/s on average, of a range of 1.9."}, "notes": ["The parameters are for atoms at rest. Velocities are for the γ ray of 89.4 keV. The coupling is eQVzz, for the excited level's tabulated quadrupole moment Q of +231 mb (Stone, IAEA, INDC(NDS)-0833, 2021).", "The hyperfine field rests on the calculated magnetic order, leaves out its orbital and dipolar parts, which can be as large, and isn't given as a value. In our tests on two oxides, with parallel spins, it was 0.9 and 2.9 times the measured one.", "The isomer shift is against Ru metal, from the density at the nucleus by a straight line that is fitted to the measured shifts of 11 sites. Four of those are complex ions, which we calculated in salts of our own choice. We haven't compared this nucleus's calculated couplings with measured ones.", "The gradients are those of the magnetic state, whose order, uneven filling of the orbitals or slight distortion can give a site a gradient or an asymmetry that the structure's symmetry forbids."], "caution": "The crystal's structure or ground state is in some doubt; see the notes after the results.", "structure": {"cell": {"a": 6.038, "c": 3.13}, "sites": [["Ti", "3f", 0.4131, 0, 0], ["Ru", "3g", 0.7523, 0, 0.5], ["C", "1a", 0, 0, 0], ["C", "2d", "1/3", "2/3", 0.5]], "relaxed_in": "r²SCAN", "starting_structure": "a guess, made by putting other elements into a known structure and scaling its cell"}, "values": {"sites": {"Ru": {"isomer_shift_mm_per_s": -0.23, "quadrupole_coupling_mm_per_s": 0.26, "Vzz_1e21_V_per_m2": 3.37, "asymmetry": 0.05, "Vzz_axis": "along c", "contact_hyperfine_field_T": null}}}, "ground_state": {"method": "r²SCAN", "program": "dft", "energy_above_hull_meV_per_atom": 328, "magnetic_order": "ferromagnetic", "kind_of_order_is_decided_in_this_method": false}, "notes_on_the_results": {"notes": ["At Ru the calculation gives a contact hyperfine field of +0.3 T, counted as positive along the crystal's net spin moment.", "By Löwdin's projections, Ru's d orbitals hold 7.22 electrons, and dxy + dx²−y² − (dxz + dyz)/2 − dz² is −0.08, with z along the axis of Vzz. These counts move charge from anions to cations, so they compare only between sites with like neighbours, and to about 0.03 electron. A positive imbalance makes Vzz more positive, but uneven p orbitals, which aren't counted, often outweigh it.", "The remaining notes are on the crystal's structure and ground state.", "The magnetic order is undecided, since the lowest states are too close to rank with confidence. DFT often gives a metal weak moments that the real one lacks, so this one's may not be real."]}, "run_times": {"this_property": ["r²SCAN single point with electric field gradients, 2 runs (9 atoms, spin-polarised): 42 s (2,420 k-points) and 70 s (5,096 k-points) on 16 vCPUs (AMD EPYC).", "r²SCAN single point (9 atoms, 1,024 k-points, spin-polarised): 1.7 min on 4 vCPUs (AMD EPYC).", "Together these used 37 vCPU-minutes."]}}